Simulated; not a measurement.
{"formula": "VCr2Si", "space_group": "P4_2/mmc", "property": "magnetic ground state among collinear orders", "method": {"name": "r²SCAN", "program": "dft", "known_error": "On metals of V to Ni other than oxides and halides in our tests, it told rightly whether a magnet has a net moment or is an antiferromagnet in 82 of 96, made strong magnets' net moments 14% too large on average, and gave moments to 13 of 22 that have no magnetic order. Its competing phases and elements may have used any of our builds. Put on one zero, their energies agreed within 0.13 meV per atom in nine of ten, but about one magnetic run in fifty ended in another state."}, "notes": ["The moments are spins alone, and a site's is that within a sphere whose radius is about 0.4 of its atom's shortest bond.", "r²SCAN puts the magnetic metals Cr, Fe and Co too low in energy beside many of their compounds, so one that has been made can seem unstable, most of all where that element is among its competing phases.", "Plain r²SCAN's moments in the antiferromagnetic metals that we tested were about right where the measured ones are large, but 1 to 2 μB too high where those are about 2 μB or less. Plain r²SCAN also gives moments, small or large, to many metals that have no magnetic order."], "caution": "Some of these results are doubtful; see the notes after them.", "structure": {"cell": {"a": 4.551, "c": 4.529}, "sites": [["V", "2e", 0, 0, 0.25], ["Cr", "4k", 0.2524, 0.5, 0.5], ["Si", "2c", 0, 0.5, 0]], "relaxed_in": "r²SCAN", "starting_structure": "a calculated one from the Open Quantum Materials Database"}, "values": {"magnetic_order": "antiferromagnetic", "kind_of_order_is_decided_in_this_method": false, "net_moment_μB_per_formula_unit": 0.0, "site_moments_μB": {"Cr": [0.53, -0.53]}, "list_of_orders": [{"order": "the ground state's order (spins opposed in all of the Cr–Cr pairs at 2.24 Å, half at 2.76 Å and none at 4.52 Å)", "energy_meV_per_magnetic_atom": -0.2}, {"order": "spins opposed in all of the Cr–Cr pairs at 2.24 Å and none at 4.52 Å (0.3 μB on only half of the Cr)", "energy_meV_per_magnetic_atom": -0.1}, {"order": "no moments", "energy_meV_per_magnetic_atom": 0}]}, "ground_state": {"method": "r²SCAN", "program": "dft", "energy_above_hull_meV_per_atom": 35}, "notes_on_the_results": {"notes": ["By their coarse meshes of k-points, the list's energies can be several meV off.", "The crystal lies 35 meV per atom above another structure of this formula, one built by analogy with a form of Mn₂VSi, in space group Fm-3m.", "The magnetic order is undecided, since the lowest states are too close to rank with confidence. The values are for one of them. Spins are opposed in all of the Cr–Cr pairs at 2.25 Å and in all at 2.30 Å. The spins form alternating (110) layers, 1.6 Å apart. DFT often gives a metal weak moments that the real one lacks, so this one's may not be real.", "This is the lowest state found from 18 collinear starts. The list's distances and energies, per Cr, are from rougher runs with fewer k-points, on the structure relaxed from parallel spins. With the two compared states relaxed and with the full k-points, this state lies 0.2 meV per Cr below the state without moments."]}}